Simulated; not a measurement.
{"formula": "SiC", "space_group": "P6_3mc", "property": "a dopant's or impurity's charge states, levels and formation energy", "of": {"defect": "interstitial Mo"}, "series": ["Guests between the atoms in SiC (P6_3mc)", "Mo between the atoms in different crystals"], "results": {"r²SCAN": {"method": {"name": "r²SCAN supercell at one k-point, searched from several starting structures in PBEsol, corrected for its size, and set against HSE06's band edges, with the energies of the states that are stable or nearly so from a larger supercell of 184 atoms", "program": "VASP 6.6.1 for the supercells and the alignment of the band edges, and our DFT code for the host's permittivities, gap in HSE06 and competing phases, with our own scripts for the search, the relaxations and the size correction", "known_error": "As it's run here, against 10 measured levels of interstitials (all in Si or Ge), this method was 0.08 eV off on average, or 7% of the gap (18% at worst), where guessing mid-gap is 27% off. Any that it didn't find in the gap (2) count as at its edge. That passed our mark. As it's run here, against 33 measured levels of 4d and 5d metals on a site (21 in Si or Ge), this method was 0.18 eV off on average, or 14% of the gap (35% at worst), and mostly too high, where guessing mid-gap is 26% off. Any that it didn't find in the gap (5) count as at its edge. That passed our mark. The tests of the method as it's run here weren't blind: the calculation, and our rules for which values count, were refined after results on those cases had been seen, though nothing was fitted to them. Formation energies were checked only for 8 interstitial 3d metals in Si, and were 0.43 eV (16%) from measured ones on average, and mostly too low.", "formation_energies": "They are VASP's, all lowered by 0.10 eV, which is our DFT code's difference from it on single points at a charge of +1, each with its own elements. That is because VASP's PAW files here are lighter."}, "values": {"host_band_gap_in_HSE06_eV": 3.14, "stable_charges": [4, 3, 2, 1, 0], "transition_levels": [{"charges": "+4/+3", "above_valence_band_eV": 0.02, "below_conduction_band_eV": 3.12}, {"charges": "+3/+2", "above_valence_band_eV": 0.49, "below_conduction_band_eV": 2.65}, {"charges": "+2/+1", "above_valence_band_eV": 1.03, "below_conduction_band_eV": 2.1}, {"charges": "+1/0", "above_valence_band_eV": 1.98, "below_conduction_band_eV": 1.16}], "formation_energy_with_fermi_level_at_valence_band_top_eV": {"+4": 5.49, "+3": 5.51, "+2": 6.0, "+1": 7.04, "0": 9.02, "-1": 12.51}, "formation_energy_with_fermi_level_in_mid_gap_eV": 8.61, "growth_for_these_energies": {"favours_the_defect": "most", "chemical_potentials_from_elements_at_0_K_eV": {"Mo": -0.3}, "in_equilibrium_with": ["solid MoC from the Materials Project", "solid Mo₅Si₃ from the Materials Project"]}, "unpaired_electrons": {"+4": 0, "+3": null, "+2": null, "+1": 1, "0": 0}, "capture_of_a_carrier": {"charge_before": 0, "captures": "hole", "zero_phonon_line_eV": 1.98, "relaxation_energy_eV": 0.38, "mean_phonon_energy_meV": 79, "huang_rhys_factor": 4.9, "classical_barrier_to_nonradiative_capture_eV": 1.66, "emission_peak_if_radiative_eV": 1.6, "emission_width_at_300_K_eV": 0.43}}, "bader_charges": {"method": "Bader's partition of r²SCAN's density in our DFT code, on VASP's structures and spins, in units of e. They are usually much smaller than formal charges.", "by_the_cell's_charge": {"+4": {"guest": 1.0, "nearest_neighbours": [{"element": "Si", "count": 1, "mean_charge": 2.71, "in_the_perfect_crystal": 2.89}, {"element": "C", "count": 3, "mean_charge": -2.41, "in_the_perfect_crystal": -2.89}]}, "+3": {"guest": 0.77, "nearest_neighbours": [{"element": "Si", "count": 3, "mean_charge": 2.75, "in_the_perfect_crystal": 2.89}, {"element": "C", "count": 5, "mean_charge": -2.6, "in_the_perfect_crystal": -2.89}]}, "+2": {"guest": 0.35, "nearest_neighbours": [{"element": "Si", "count": 5, "mean_charge": 2.79, "in_the_perfect_crystal": 2.89}, {"element": "C", "count": 6, "mean_charge": -2.65, "in_the_perfect_crystal": -2.89}]}, "+1": {"guest": 0.22, "nearest_neighbours": [{"element": "Si", "count": 6, "mean_charge": 2.79, "in_the_perfect_crystal": 2.89}, {"element": "C", "count": 6, "mean_charge": -2.72, "in_the_perfect_crystal": -2.89}]}, "0": {"guest": 0.02, "nearest_neighbours": [{"element": "Si", "count": 6, "mean_charge": 2.77, "in_the_perfect_crystal": 2.89}, {"element": "C", "count": 6, "mean_charge": -2.76, "in_the_perfect_crystal": -2.89}]}}}, "second_code": {"method": "Our DFT code repeated the stable states in r²SCAN as single points on VASP's structures and spins, with its own PAW files and its own energies of the elements. It then searched each for a lower electronic state, with the spin free and the atoms held. The structures, the band edges, any change in a larger supercell and any hydrogen-like estimate are taken from the first calculation, so those aren't checked.", "levels_above_valence_band": {"(+4/+3)": {"VASP_eV": 0.02, "dft_eV": 0.03, "difference_as_percent_of_the_gap": 0.2}, "(+3/+2)": {"VASP_eV": 0.49, "dft_eV": 0.49, "difference_as_percent_of_the_gap": 0.1}, "(+2/+1)": {"VASP_eV": 1.03, "dft_eV": 1.02, "difference_as_percent_of_the_gap": -0.6}, "(+1/0)": {"VASP_eV": 1.98, "dft_eV": 1.98, "difference_as_percent_of_the_gap": -0.1}}, "formation_energy_from_the_elements_in_mid_gap": {"VASP_eV": 8.41, "dft_eV": 8.31, "difference_as_percent": -1.2}, "search_by_charge": {"+4": "It found no state more than 0.05 eV lower.", "+3": "It found no state more than 0.05 eV lower.", "+2": "It found no state more than 0.05 eV lower.", "+1": "It found no state more than 0.05 eV lower.", "0": "It found no state more than 0.05 eV lower."}}, "g0w0": {"method": "Our DFT code ran G₀W₀ from r²SCAN, without spin–orbit coupling, on the host's own cell, with a k-mesh of 6×6×2, and on the defect's closed shells, with the supercell's 96 sites and one k-point. A closed shell's quasiparticle gives the level with the atoms held, and our own code corrects that for the cell's size, taking its charge as a point. VASP's energy of the relaxation that follows is added where an electron leaves, and subtracted where one arrives. A level that takes several electrons at once is the mean of its steps. These levels weren't converged in the cell's size or checked against measurements, and a d or f level can depend strongly on the functional from which G₀W₀ starts.", "host's_gap_eV": 3.47, "levels": {"(+4/+3)": {"r²SCAN's_level_as_percent_of_HSE06's_gap": 1, "G₀W₀'s_level_above_its_valence_band_eV": 0.02, "as_percent_of_its_gap": 1, "steps": [{"from_charge": 4, "to_charge": 3, "G₀W₀'s_level_with_the_atoms_held_eV": 0.47, "r²SCAN's_relaxation_energy_eV": 0.51, "change_in_a_larger_supercell_eV": 0.07}]}, "(+3/+2)": {"r²SCAN's_level_as_percent_of_HSE06's_gap": 16, "G₀W₀'s_level_above_its_valence_band_eV": 0.5, "as_percent_of_its_gap": 14, "steps": [{"from_charge": 2, "to_charge": 3, "G₀W₀'s_level_with_the_atoms_held_eV": 0.09, "r²SCAN's_relaxation_energy_eV": 0.4, "change_in_a_larger_supercell_eV": 0.01}]}, "(+2/+1)": {"r²SCAN's_level_as_percent_of_HSE06's_gap": 33, "G₀W₀'s_level_above_its_valence_band_eV": 1.05, "as_percent_of_its_gap": 30, "steps": [{"from_charge": 2, "to_charge": 1, "G₀W₀'s_level_with_the_atoms_held_eV": 1.45, "r²SCAN's_relaxation_energy_eV": 0.41}]}, "(+1/0)": {"r²SCAN's_level_as_percent_of_HSE06's_gap": 63, "G₀W₀'s_level_above_its_valence_band_eV": 2.02, "as_percent_of_its_gap": 58, "steps": [{"from_charge": 0, "to_charge": 1, "G₀W₀'s_level_with_the_atoms_held_eV": 1.62, "r²SCAN's_relaxation_energy_eV": 0.38, "change_in_a_larger_supercell_eV": 0.01}]}}}}, "HSE06": {"method": {"name": "HSE06 supercell at one k-point, with the atoms relaxed from where r²SCAN left them after a search in PBEsol, and corrected for its size, with r²SCAN's changes of energy in a larger supercell of 184 atoms", "program": "Our DFT code, after the semilocal runs in VASP 6.6.1, with our own scripts for the search, the relaxations and the size correction", "known_error": "As it's run here, against 9 measured levels of interstitials (all in Si or Ge), this method was 0.13 eV off on average, or 12% of the gap (28% at worst), where guessing mid-gap is 26% off. Any that it didn't find in the gap (2) count as at its edge. That missed our pass mark, since it lacked over a fifth of the levels. It gave no value for 1 more. As it's run here, against 33 measured levels of 4d and 5d metals on a site (21 in Si or Ge), this method was 0.12 eV off on average, or 10% of the gap (32% at worst), and mostly too high, where guessing mid-gap is 26% off. Any that it didn't find in the gap (6) count as at its edge. That passed our mark. The tests of the method as it's run here weren't blind: the calculation, and our rules for which values count, were refined after results on those cases had been seen, though nothing was fitted to them."}, "values": {"host_band_gap_eV": 3.14, "stable_charges": [3, 2, 1, 0], "transition_levels": [{"charges": "+3/+2", "above_valence_band_eV": 0.32, "below_conduction_band_eV": 2.82}, {"charges": "+2/+1", "above_valence_band_eV": 0.87, "below_conduction_band_eV": 2.27}, {"charges": "+1/0", "above_valence_band_eV": 1.88, "below_conduction_band_eV": 1.26}], "capture_of_a_carrier": {"charge_before": 0, "captures": "hole", "zero_phonon_line_eV": 1.88, "relaxation_energy_eV": 0.4, "mean_phonon_energy_meV": 82, "huang_rhys_factor": 4.9, "classical_barrier_to_nonradiative_capture_eV": 1.37, "emission_peak_if_radiative_eV": 1.48, "emission_width_at_300_K_eV": 0.45}}}, "DD-RSH-CAM": {"method": {"name": "DD-RSH-CAM supercell at one k-point, with the atoms relaxed from where r²SCAN left them after a search in PBEsol, and corrected for its size, with r²SCAN's changes of energy in a larger supercell of 184 atoms", "program": "Our DFT code, after the semilocal runs in VASP 6.6.1, with our own scripts for the search, the relaxations and the size correction", "known_error": "As it's run here, against 9 measured levels of interstitials (all in Si or Ge), this method was 0.23 eV off on average, or 20% of the gap (54% at worst), and mostly too high, where guessing mid-gap is 26% off. Any that it didn't find in the gap (2) count as at its edge. That missed our pass mark, since it lacked over a fifth of the levels. It gave no value for 1 more. As it's run here, against 31 measured levels of 4d and 5d metals on a site (21 in Si or Ge), this method was 0.17 eV off on average, or 13% of the gap (32% at worst), and mostly too high, where guessing mid-gap is 25% off. Any that it didn't find in the gap (6) count as at its edge. That passed our mark. It gave no value for 2 more. The tests of the method as it's run here weren't blind: the calculation, and our rules for which values count, were refined after results on those cases had been seen, though nothing was fitted to them."}, "values": {"host_band_gap_eV": 3.34, "stable_charges": [3, 2, 1, 0], "transition_levels": [{"charges": "+3/+2", "above_valence_band_eV": 0.48, "below_conduction_band_eV": 2.86}, {"charges": "+2/+1", "above_valence_band_eV": 1.01, "below_conduction_band_eV": 2.33}, {"charges": "+1/0", "above_valence_band_eV": 2.03, "below_conduction_band_eV": 1.31}], "capture_of_a_carrier": {"charge_before": 0, "captures": "hole", "zero_phonon_line_eV": 2.03, "relaxation_energy_eV": 0.4, "mean_phonon_energy_meV": 82, "huang_rhys_factor": 4.8, "classical_barrier_to_nonradiative_capture_eV": 1.67, "emission_peak_if_radiative_eV": 1.63, "emission_width_at_300_K_eV": 0.45}}}}, "agreement": "The functionals r²SCAN, HSE06 and DD-RSH-CAM agree that this defect can turn positive (a donor level), but not on its charges: in r²SCAN it is stable at a charge of +4, +3, +2, +1 and 0; in HSE06 and DD-RSH-CAM at +3, +2, +1 and 0. A level counts here however deep it is, and needn't dope the crystal. Of the levels that can be compared, (+3/+2) differs most: r²SCAN, HSE06 and DD-RSH-CAM put it 16%, 10% and 14% of the way up their gaps, and differ by 6% of the gap. These results aren't independent: the hybrids start from r²SCAN's structures and spins, or from each other's, and try no other charge, and r²SCAN takes HSE06's band edges. At a charge of +3 their spins differ, with a net moment of 1 μB in r²SCAN, 3 μB in HSE06 and 3 μB in DD-RSH-CAM. At a charge of +2 their spins differ, with a net moment of 0 μB in r²SCAN, 2 μB in HSE06 and 2 μB in DD-RSH-CAM.", "formation_energy_from_the_elements_in_mid_gap": {"about": "The guest comes from its element at 0 K, and any atom that it replaces returns to its own, so no compound limits their chemical potentials. The Fermi level is in the middle of HSE06's gap, and each method has its own lowest charge there. The elements have r²SCAN's structures and magnetic orders in each method, but for weak moments and moves worth under 0.05 eV, and any change that r²SCAN found in a larger supercell is added in each. Unless it's noted otherwise, the r²SCAN and rev-vdW-DF2 values are VASP's, shifted by our DFT code's difference from it on single points in r²SCAN. The HSE06 value comes from the same code and supercells as its levels, with no dispersion forces. The rev-vdW-DF2 value comes from single points in VASP on r²SCAN's structures and spins, at each charge within 0.5 eV of the lowest in r²SCAN. HSE06's and rev-vdW-DF2's formation energies haven't been checked against measurements. HSE06's value rests on elemental Mo, and a hybrid is poorly suited to a metal with partly filled d bands.", "r²SCAN": {"program": "VASP, shifted towards our DFT code", "charge": 1, "energy_eV": 8.31}, "HSE06": {"program": "our DFT code", "charge": 1, "energy_eV": 7.97, "by_charge_with_fermi_level_at_valence_band_top_eV": {"+3": 5.21, "+2": 5.53, "+1": 6.4, "0": 8.29}}, "rev-vdW-DF2": {"program": "VASP, shifted towards our DFT code", "charge": 1, "energy_eV": 8.24}, "agreement": {"on_the_sign": "they agree", "spread_eV": 0.34, "spread_as_percent_of_the_mean_size": 4}}, "explaining_quantities": {"about": "These are for the first supercell, and the charges that came out stable, except those whose energy is only an estimate. Each functional relaxes from the last one's structure, and stops once it's predicted to gain under 8 meV more (16 in r²SCAN, after its first step), so distances may be a few hundredths of an Å off its own minimum, or still the last one's. One k-point can split bonds that should be equal, by as much as 6% for a soft centre in a narrow gap, and so a splitting of that size doesn't show a real distortion. A guest's move off its site may be false too. Orbitals are Kohn–Sham ones at the supercell's one k-point, which misses the band edges, and count from that functional's own valence-band top with no correction for the cell's charge, so they aren't transition levels. The nearest atoms needn't all be bonded.", "host_band_edges_on_r²SCAN's_structure_with_the_mean_potentials_aligned": {"r²SCAN": {"valence_band_top_eV": 0.0, "conduction_band_bottom_eV": 2.61}, "HSE06": {"valence_band_top_eV": -0.48, "conduction_band_bottom_eV": 2.66}}, "host_static_permittivity_in_r²SCAN_principal_values": [9.8, 9.8, 10.4], "r²SCAN": {"moments_and_shares": "within VASP's atomic spheres", "by_charge": {"+4": {"nearest_atoms_Å": {"C": [1.85, 2.18, 2.19, 2.31, 2.31], "Si": [2.23]}, "largest_move_of_a_host_atom_Å": 0.6, "the_cell's_moment_μB": 0, "highest_filled_orbital": {"eV": -0.2, "percent_on_the_guest": 54}, "lowest_empty_orbital": {"eV": 0.92, "percent_on_the_guest": 58}}, "+3": {"is_settled": false, "nearest_atoms_Å": {"C": [1.99, 2.17, 2.17, 2.33, 2.33, 2.48], "Si": [2.24, 2.32, 2.32]}, "largest_move_of_a_host_atom_Å": 0.49, "the_cell's_moment_μB": 1, "moment_on_the_guest_μB": 0.49, "highest_filled_orbital": {"eV": 0.29, "percent_on_the_guest": 53}, "lowest_empty_orbital": {"eV": 1.02, "percent_on_the_guest": 61}}, "+2": {"is_settled": false, "nearest_atoms_Å": {"C": [2.1, 2.19, 2.2, 2.33, 2.33, 2.4], "Si": [2.2, 2.23, 2.23, 2.52, 2.52]}, "largest_move_of_a_host_atom_Å": 0.39, "the_cell's_moment_μB": 0, "highest_filled_orbital": {"eV": 0.59, "percent_on_the_guest": 58}, "lowest_empty_orbital": {"eV": 1.26, "percent_on_the_guest": 65}}, "+1": {"nearest_atoms_Å": {"C": [2.19, 2.2, 2.2, 2.32, 2.32, 2.32], "Si": [2.2, 2.2, 2.2, 2.54, 2.55, 2.55]}, "largest_move_of_a_host_atom_Å": 0.25, "the_cell's_moment_μB": 1, "moment_on_the_guest_μB": 0.62, "highest_filled_orbital": {"eV": 0.92, "percent_on_the_guest": 61}, "lowest_empty_orbital": {"eV": 1.87, "percent_on_the_guest": 71}}, "0": {"nearest_atoms_Å": {"Si": [2.21, 2.21, 2.21, 2.47, 2.47, 2.47], "C": [2.21, 2.21, 2.22, 2.32, 2.32, 2.32]}, "largest_move_of_a_host_atom_Å": 0.25, "the_cell's_moment_μB": 0, "highest_filled_orbital": {"eV": 1.41, "percent_on_the_guest": 68}, "lowest_empty_orbital": {"eV": 2.95, "percent_on_the_guest": 11}}}}, "HSE06": {"moments_and_shares": "Hirshfeld's and Voronoi's, in our DFT code", "by_charge": {"+3": {"nearest_atoms_Å": {"C": [2.11, 2.11, 2.11, 2.32, 2.32, 2.32], "Si": [2.27, 2.27, 2.27, 2.55, 2.56, 2.56]}, "largest_move_of_a_host_atom_Å": 0.29, "the_cell's_moment_μB": 3, "moment_on_the_guest_μB": 1.46, "highest_filled_orbital": {"eV": 0.05, "percent_on_the_guest": 34}, "lowest_empty_orbital": {"eV": 1.6, "percent_on_the_guest": 34}}, "+2": {"nearest_atoms_Å": {"C": [2.13, 2.17, 2.17, 2.28, 2.29, 2.29], "Si": [2.19, 2.24, 2.24, 2.57, 2.57, 2.58]}, "largest_move_of_a_host_atom_Å": 0.28, "the_cell's_moment_μB": 2, "moment_on_the_guest_μB": 1.03, "highest_filled_orbital": {"eV": 0.66, "percent_on_the_guest": 34}, "lowest_empty_orbital": {"eV": 1.83, "percent_on_the_guest": 36}}, "+1": {"nearest_atoms_Å": {"Si": [2.18, 2.19, 2.19, 2.57, 2.57, 2.57], "C": [2.19, 2.2, 2.2, 2.29, 2.29, 2.29]}, "largest_move_of_a_host_atom_Å": 0.25, "the_cell's_moment_μB": 1, "moment_on_the_guest_μB": 0.56, "highest_filled_orbital": {"eV": 0.92, "percent_on_the_guest": 34}, "lowest_empty_orbital": {"eV": 2.6, "percent_on_the_guest": 38}}, "0": {"nearest_atoms_Å": {"Si": [2.19, 2.2, 2.2, 2.48, 2.48, 2.48], "C": [2.21, 2.21, 2.21, 2.3, 2.3, 2.3]}, "largest_move_of_a_host_atom_Å": 0.25, "the_cell's_moment_μB": 0, "highest_filled_orbital": {"eV": 1.45, "percent_on_the_guest": 40}, "lowest_empty_orbital": {"eV": 3.48, "percent_on_the_guest": 2}}}}, "DD-RSH-CAM": {"moments_and_shares": "Hirshfeld's and Voronoi's, in our DFT code", "by_charge": {"+3": {"nearest_atoms_Å": {"C": [2.11, 2.11, 2.11, 2.31, 2.31, 2.31], "Si": [2.27, 2.27, 2.27, 2.56, 2.56, 2.56]}, "largest_move_of_a_host_atom_Å": 0.29, "the_cell's_moment_μB": 3, "moment_on_the_guest_μB": 1.5, "highest_filled_orbital": {"eV": -0.05, "percent_on_the_guest": 31}, "lowest_empty_orbital": {"eV": 1.92, "percent_on_the_guest": 33}}, "+2": {"nearest_atoms_Å": {"C": [2.14, 2.17, 2.17, 2.28, 2.29, 2.29], "Si": [2.19, 2.23, 2.24, 2.58, 2.58, 2.58]}, "largest_move_of_a_host_atom_Å": 0.28, "the_cell's_moment_μB": 2, "moment_on_the_guest_μB": 1.06, "highest_filled_orbital": {"eV": 0.63, "percent_on_the_guest": 33}, "lowest_empty_orbital": {"eV": 2.14, "percent_on_the_guest": 35}}, "+1": {"nearest_atoms_Å": {"Si": [2.18, 2.18, 2.18, 2.57, 2.57, 2.57], "C": [2.19, 2.2, 2.2, 2.29, 2.29, 2.29]}, "largest_move_of_a_host_atom_Å": 0.24, "the_cell's_moment_μB": 1, "moment_on_the_guest_μB": 0.58, "highest_filled_orbital": {"eV": 0.88, "percent_on_the_guest": 34}, "lowest_empty_orbital": {"eV": 2.9, "percent_on_the_guest": 36}}, "0": {"nearest_atoms_Å": {"Si": [2.19, 2.19, 2.2, 2.48, 2.48, 2.48], "C": [2.21, 2.21, 2.21, 2.3, 2.3, 2.3]}, "largest_move_of_a_host_atom_Å": 0.25, "the_cell's_moment_μB": 0, "highest_filled_orbital": {"eV": 1.41, "percent_on_the_guest": 40}, "lowest_empty_orbital": {"eV": 3.71, "percent_on_the_guest": 2}}}}}, "structure": {"host": {"relaxed_in": "r²SCAN", "relaxed_by": "our DFT code", "cell": {"a": 3.078, "c": 10.077}, "sites": [["Si", "2a", 0, 0, 0], ["Si", "2b", "1/3", "2/3", 0.2501], ["C", "2a", 0, 0, 0.1874], ["C", "2b", "1/3", "2/3", 0.4381]], "starting_structure": "a calculated one from the Alexandria database"}, "defect_in_r²SCAN": {"supercell_vectors_Å": [[0.0, 0.0, 10.077], [9.233, 5.331, 0.0], [0.0, 10.662, 0.0]], "the_16_nearest_atoms_from_the_guest_by_charge_Å": {"+4": [["C", 1.28, 0.75, 1.1], ["C", -0.33, -1.96, 0.91], ["C", -1.86, 0.7, 0.91], ["Si", 1.37, 0.8, -1.56], ["C", 1.22, -1.09, -1.63], ["C", -0.34, 1.6, -1.63], ["Si", -0.35, -2.13, -1.09], ["Si", -2.03, 0.77, -1.1], ["Si", 1.33, -1.24, 1.67], ["Si", -0.41, 1.78, 1.68], ["C", -1.84, -1.06, -1.61], ["Si", -1.93, -1.11, 1.61], ["C", 2.8, -1.98, 0.91], ["C", -0.32, 3.42, 0.91], ["Si", 2.79, -1.98, -0.97], ["Si", -0.32, 3.41, -0.97]], "+3, not settled": [["C", 1.4, 0.81, 1.16], ["C", -1.75, 0.78, 1.01], ["C", -0.2, -1.91, 1.01], ["Si", 1.52, 0.88, -1.38], ["Si", -1.88, 0.88, -1.02], ["Si", -0.18, -2.07, -1.02], ["C", -0.19, 1.7, -1.58], ["C", 1.38, -1.01, -1.58], ["C", -1.69, -0.98, -1.54], ["Si", -0.21, 1.81, 1.71], ["Si", 1.47, -1.08, 1.71], ["Si", -1.79, -1.04, 1.68], ["Si", -0.17, 3.49, -0.92], ["Si", 2.94, -1.89, -0.92], ["C", -0.17, 3.49, 0.97], ["C", 2.93, -1.9, 0.97]], "+2, not settled": [["C", 1.48, 0.86, 1.22], ["C", -0.13, -1.88, 1.11], ["C", -1.7, 0.84, 1.11], ["Si", 1.6, 0.92, -1.2], ["Si", -0.1, -2.01, -0.94], ["Si", -1.8, 0.92, -0.93], ["C", 1.48, -0.96, -1.52], ["C", -0.1, 1.77, -1.52], ["C", -1.64, -0.94, -1.48], ["Si", 1.52, -0.99, 1.74], ["Si", -0.1, 1.82, 1.75], ["Si", -1.72, -0.99, 1.75], ["Si", 3.01, -1.84, -0.85], ["Si", -0.09, 3.53, -0.85], ["C", 3.0, -1.84, 1.04], ["C", -0.1, 3.52, 1.04]], "+1": [["C", 1.62, 0.93, 1.15], ["C", -1.63, 0.93, 1.14], ["C", -0.01, -1.87, 1.14], ["Si", -1.74, 1.0, -0.89], ["Si", 0.0, -2.01, -0.89], ["Si", 1.74, 1.0, -0.91], ["C", 0.0, 1.81, -1.45], ["C", 1.57, -0.91, -1.44], ["C", -1.57, -0.91, -1.44], ["Si", 0.0, 1.84, 1.76], ["Si", 1.59, -0.92, 1.76], ["Si", -1.6, -0.92, 1.76], ["Si", 0.0, 3.57, -0.8], ["Si", 3.09, -1.79, -0.8], ["Si", -3.09, -1.79, -0.8], ["C", 0.0, 3.57, 1.08]], "0": [["Si", 0.0, -2.03, -0.88], ["C", 0.0, -1.94, 1.07], ["Si", -1.75, 1.01, -0.88], ["C", -1.67, 0.97, 1.07], ["Si", 1.76, 1.02, -0.87], ["C", 1.68, 0.97, 1.07], ["C", -1.56, -0.9, -1.46], ["C", 0.0, 1.81, -1.46], ["C", 1.56, -0.9, -1.46], ["Si", -1.56, -0.9, 1.69], ["Si", 0.0, 1.8, 1.69], ["Si", 1.56, -0.9, 1.69], ["Si", -3.08, -1.78, -0.83], ["Si", 3.09, -1.78, -0.83], ["Si", 0.0, 3.56, -0.83], ["C", -3.08, -1.78, 1.05]]}}}, "notes": {"on all the methods": ["Charges from +4 to −2 were calculated, in a supercell of 96 atoms whose images lie 10.1 Å apart. There, at one mean-value k-point, away from Γ, VASP relaxed 115 defect structures with PBEsol, and then, with r²SCAN, the best at each charge that the defect held. A relaxation stops, often at its first step in the second functional, once it is predicted to gain under 4 meV more in the first or 8 meV in the second (16 after its first step), and that gain is counted. One that runs out of steps may have up to 50 meV left. The size correction (after Kumagai and Oba) uses a static permittivity of 9.8 to 10.4 by axis. Of the structures in PBEsol, 72 began from random places, at charges of +4, +3, +2, +1, 0 and −1. Where PBEsol left other forms near the best there, the lowest few were relaxed in r²SCAN too. That stage, with its finds carried to nearby charges, lowered the first supercell's own state by 0.07 eV at −1 and 0.16 eV at −2.", "Only its likeliest places and some random ones were calculated, so a lower one may have been missed.", "A guest that takes a host atom's site, and leaves that atom between the others, can count as this defect too, but the search often misses such forms. The values aren't compared with those of the two as separate defects, which may cost less.", "Only the nearest neighbours are listed, so longer bonds may be left out.", "Every value leaves out spin–orbit coupling, which in r²SCAN hardly changes the host's gap.", "The host was relaxed with its symmetry kept. On a coarser k-mesh that both codes took, VASP's gap with the supercell's PAW files differs from our DFT code's in HSE06 by +0.004 eV (+0.1%), and in DD-RSH-CAM by +0.027 eV (+0.8%).", "DD-RSH-CAM's share of exact exchange comes from the electronic permittivity in r²SCAN, and wasn't made self-consistent. Fitted to the screening in the random-phase approximation on r²SCAN's bands, its inverse range is 1.45 Å⁻¹.", "The search can still miss a lower structure. In 91 settled defects of a random sample, twelve further random starting structures at each charge that they held lowered the least energy at some Fermi level by over 0.1 eV in 11, in r²SCAN's first supercell. The median of those falls was 0.4 eV (17% of the gap), and the largest 1.9 eV. Counting unstable charges too, 27 of 424 states fell by over 0.1 eV. This record's values include no such further random structures.", "At a charge of −1 and −2, the stage with random starts replaced the search's earlier state, for a gain of under 0.5 eV. That earlier state didn't go on to any larger supercell or hybrid, where it could be the lower. ", "To scale any error here, 0.1 eV is 3.2% of this crystal's gap in HSE06. The tests and other runs of ours that the methods' notes cite mostly used earlier builds of the programs."], "on r²SCAN": ["Aligned by the mean electrostatic potential, HSE06's valence-band top lies 0.48 eV below r²SCAN's, and its conduction-band bottom 0.05 eV above r²SCAN's, whose gap is 2.61 eV with the supercell's settings. Unless it is said below, a deep level stays put while those edges move, so its depth changes by that edge's shift.", "With r²SCAN, VASP also relaxed the states that are stable or nearly so in a larger supercell, of 184 atoms whose images lie 13.0 Å apart, and corrected them likewise. That changed their energies by −0.13 eV at +4, −0.06 eV at +3, −0.05 eV at +2, −0.04 eV at +1 and −0.03 eV at 0. The results include those changes, while the structures and the relaxation that follows a capture are the first cell's. Any other charge takes the change of the nearest one that was repeated. Counting from the valence-band top, the first cell alone gave (+3/+2) at 0.48 eV; (+2/+1) at 1.03 eV; (+1/0) at 1.97 eV.", "No negative state was found to be stable in the gap (though the crossing (0/−1) lies only 0.35 eV inside the conduction band).", "At a charge of +4, it has 3 C at 1.85 to 2.19 Å and 1 Si at 2.23 Å. At a charge of +3, with one unpaired electron and 63% of the atoms' spin on one Mo, it has 5 C at 1.99 to 2.33 Å and 3 Si at 2.24 to 2.32 Å. At a charge of +2, it has 6 C at 2.10 to 2.40 Å and 5 Si at 2.20 to 2.52 Å. At a charge of +1, with one unpaired electron and 78% of the atoms' spin on one Mo, it has 6 C at 2.19 to 2.32 Å and 6 Si at 2.20 to 2.55 Å. At a charge of 0, it has 6 Si at 2.21 to 2.47 Å and 6 C at 2.21 to 2.32 Å.", "From its element at 0 K, whatever else that would form, it costs 0.30 eV less.", "At a charge of 0 the defect can capture a hole from the valence-band top, which frees 1.98 eV. The atoms then move, by 1.0 amu^½ Å in mass-weighted distance, and give 0.38 eV to phonons, so the emission peaks at 1.60 eV. Of that relaxation, 0.08 eV is the correction for the cell's size, mostly for the ions' polarisation beyond it. The motion and its forces are only those within the cell. By the forces that set off that motion, the phonons' mean energy is 79 meV, and so the Huang–Rhys factor is 4.9. That makes the band 0.41 eV wide at half its height in the cold, and 0.43 eV at 300 K. The two states' parabolas cross 1.7 eV up, which is the classical barrier to capture without light. Any error in HSE06's gap passes into these energies. Stiff modes rule the phonons' mean energy, so the Huang–Rhys factor is a lower bound. This isn't the light of a transition within Mo's own d or f shells, which wasn't calculated. In our tests of an earlier version of this method in GaN, emission peaks were 0.15 to 0.9 eV too low, or 4 to 26% of its gap.", "Where Mo has a partly filled d or f shell, its levels are less sure, since r²SCAN misplaces such a shell. The spin isn't settled, since in the first supercell, with three unpaired electrons the charge of +3 lies only about 0.02 eV higher than with one; and with two unpaired electrons the charge of +2 lies only about 0.03 eV higher than with none. That near the valence-band top, and at so high a charge, (+4/+3) may not lie in the gap at all, given the error of the correction for the cell's size.", "With the Fermi level at the valence-band top, the formation energy is 16.33 eV at a charge of −2. By these runs that charge is never stable, and in a larger cell the defect may not keep it.", "At a charge of −1, where it isn't stable, the last carriers may be the band's own, which only so small a cell holds near the defect. The size correction reaches 3.9 eV in the first supercell, so the energy at a charge of +4 and +3 is less sure. The level (+4/+3) lies inside r²SCAN's own valence band, and would leave the gap if it moved with that edge to HSE06's. HSE06 often makes so wide a gap too narrow, by a few tenths of an eV or, in the widest, by over 2 eV, so levels may lie further from one edge or both than is given, and one just inside the true gap may be missed. The edges' error also passes into the formation energies of charged states, and of those with a shallow or localised carrier.", "The chemical potentials rest on energies at 0 K in r²SCAN, by our DFT code, of the elements, the host and any competing phases, each relaxed within its symmetry and searched for lower magnetic states in small cells. Those phases were picked from lists of known and predicted crystals by earlier calculations and learned potentials' estimates, so one may have been missed. Unmeasured cells that seem to be only the host with a little of the guest weren't counted."], "on HSE06": ["Our DFT code then relaxed the perfect cell and ten of the defect's structures in HSE06, on the same lattice. The perfect cell's atoms hardly moved. The valence-band top and the gap of 3.14 eV are HSE06's by our DFT code for the crystal's own cell, whose atoms were relaxed likewise, but on a k-mesh and with its symmetry kept. That hardly changed the gap.", "At each structure's end our DFT code searched for a lower electronic state, with the net spin free. The atoms were held in that search, so it can miss a state that is lower only once they have moved. For the states that count it found none more than 0.03 eV lower.", "With r²SCAN, VASP also relaxed the states that are stable or nearly so in a larger supercell, of 184 atoms whose images lie 13.0 Å apart, and corrected them likewise. That changed their energies by −0.13 eV at +4, −0.06 eV at +3, −0.05 eV at +2, −0.04 eV at +1 and −0.03 eV at 0. HSE06 wasn't run in that cell, and its energies at those charges are given the same changes. Any other charge takes the change of the nearest one that was repeated.", "As the Fermi level rises through the gap, the defect's charge goes from +3 to +2, then +1, then 0. (+3/+2) lies 0.32 eV above the valence-band top and 2.82 eV below the conduction-band bottom. (+2/+1) lies 0.87 eV above the valence-band top and 2.27 eV below the conduction-band bottom. (+1/0) lies 1.88 eV above the valence-band top and 1.26 eV below the conduction-band bottom. No negative state was found to be stable in the gap (though the crossing (0/−1) lies only 0.23 eV inside the conduction band).", "Counting from the valence-band top, the study from r²SCAN's energies, in the same gap, has (+4/+3) at 0.02 eV; (+3/+2) at 0.49 eV; (+2/+1) at 1.03 eV; (+1/0) at 1.98 eV.", "At a charge of +3, with three unpaired electrons and 49% of the atoms' spin on one Mo, it has 6 C at 2.11 to 2.32 Å and 6 Si at 2.27 to 2.56 Å. At a charge of +2, with two unpaired electrons and 52% of the atoms' spin on one Mo, it has 6 C at 2.13 to 2.29 Å and 6 Si at 2.19 to 2.58 Å. At a charge of +1, with one unpaired electron and 57% of the atoms' spin on one Mo, it has 6 Si at 2.18 to 2.57 Å and 6 C at 2.19 to 2.29 Å. At a charge of 0, it has 6 Si at 2.19 to 2.48 Å and 6 C at 2.21 to 2.30 Å.", "The defect's own relaxation in HSE06 gained 0.03 eV at +4, 0.03 eV at +3, 0.01 eV at +2, 0.01 eV at +1, 0.01 eV at 0, 0.01 eV at −1 and 0.01 eV at −2.", "At a charge of 0 the defect can capture a hole from the valence-band top, which frees 1.88 eV. The atoms then move, by 1.1 amu^½ Å in mass-weighted distance, and give 0.40 eV to phonons, so the emission peaks at 1.48 eV. Of that relaxation, 0.09 eV is the correction for the cell's size, mostly for the ions' polarisation beyond it. The motion and its forces are only those within the cell. By the forces that set off that motion, the phonons' mean energy is 82 meV, and so the Huang–Rhys factor is 4.9. That makes the band 0.43 eV wide at half its height in the cold, and 0.45 eV at 300 K. The two states' parabolas cross 1.4 eV up, which is the classical barrier to capture without light. Any error in HSE06's gap passes into these energies. Stiff modes rule the phonons' mean energy, so the Huang–Rhys factor is a lower bound. This isn't the light of a transition within Mo's own d or f shells, which wasn't calculated. This hybrid's light, as it's calculated here, wasn't checked against measurement.", "Where Mo has a partly filled d or f shell, its levels are less sure, since its starting structures and spins come from semilocal functionals, and a hybrid too can misplace such a shell.", "HSE06 often makes so wide a gap too narrow, by a few tenths of an eV or, in the widest, by over 2 eV, so levels may lie further from one edge or both than is given, and one just inside the true gap may be missed."], "on DD-RSH-CAM": ["Our DFT code then relaxed the perfect cell and ten of the defect's structures in DD-RSH-CAM, on the same lattice. The perfect cell's atoms hardly moved. The valence-band top and the gap of 3.34 eV are DD-RSH-CAM's by our DFT code for the crystal's own cell, whose atoms were relaxed likewise, but on a k-mesh and with its symmetry kept. That hardly changed the gap. DD-RSH-CAM's share of exact exchange falls from 100% at short range to 15% at long range, which is the inverse of the crystal's electronic permittivity, and is half way between at 0.3 Å.", "At each structure's end our DFT code searched for a lower electronic state, with the net spin free. The atoms were held in that search, so it can miss a state that is lower only once they have moved. For the states that count it found none more than 0.03 eV lower.", "With r²SCAN, VASP also relaxed the states that are stable or nearly so in a larger supercell, of 184 atoms whose images lie 13.0 Å apart, and corrected them likewise. That changed their energies by −0.13 eV at +4, −0.06 eV at +3, −0.05 eV at +2, −0.04 eV at +1 and −0.03 eV at 0. DD-RSH-CAM wasn't run in that cell, and its energies at those charges are given the same changes. Any other charge takes the change of the nearest one that was repeated.", "As the Fermi level rises through the gap, the defect's charge goes from +3 to +2, then +1, then 0. (+3/+2) lies 0.48 eV above the valence-band top and 2.86 eV below the conduction-band bottom. (+2/+1) lies 1.01 eV above the valence-band top and 2.33 eV below the conduction-band bottom. (+1/0) lies 2.03 eV above the valence-band top and 1.31 eV below the conduction-band bottom. No negative state was found to be stable in the gap (though the crossing (0/−1) lies only 0.11 eV inside the conduction band).", "Counting from the valence-band top, the study from r²SCAN's energies, in HSE06's gap of 3.1 eV, has (+4/+3) at 0.02 eV; (+3/+2) at 0.49 eV; (+2/+1) at 1.03 eV; (+1/0) at 1.98 eV. That puts (+4/+3) 3.12 eV, (+3/+2) 2.65 eV, (+2/+1) 2.10 eV and (+1/0) 1.16 eV below HSE06's conduction-band bottom.", "At a charge of +3, with three unpaired electrons and 50% of the atoms' spin on one Mo, it has 6 C at 2.11 to 2.31 Å and 6 Si at 2.27 to 2.56 Å. At a charge of +2, with two unpaired electrons and 53% of the atoms' spin on one Mo, it has 6 C at 2.14 to 2.29 Å and 6 Si at 2.19 to 2.58 Å. At a charge of +1, with one unpaired electron and 58% of the atoms' spin on one Mo, it has 6 Si at 2.18 to 2.57 Å and 6 C at 2.19 to 2.29 Å. At a charge of 0, it has 6 Si at 2.19 to 2.48 Å and 6 C at 2.21 to 2.30 Å.", "The defect's own relaxation in DD-RSH-CAM gained 0.04 eV at +4, 0.03 eV at +3, 0.01 eV at +2, 0.02 eV at +1, 0.01 eV at 0, 0.02 eV at −1 and 0.02 eV at −2.", "At a charge of 0 the defect can capture a hole from the valence-band top, which frees 2.03 eV. The atoms then move, by 1.1 amu^½ Å in mass-weighted distance, and give 0.40 eV to phonons, so the emission peaks at 1.63 eV. Of that relaxation, 0.09 eV is the correction for the cell's size, mostly for the ions' polarisation beyond it. The motion and its forces are only those within the cell. By the forces that set off that motion, the phonons' mean energy is 82 meV, and so the Huang–Rhys factor is 4.8. That makes the band 0.43 eV wide at half its height in the cold, and 0.45 eV at 300 K. The two states' parabolas cross 1.7 eV up, which is the classical barrier to capture without light. Any error in DD-RSH-CAM's gap passes into these energies. Stiff modes rule the phonons' mean energy, so the Huang–Rhys factor is a lower bound. This isn't the light of a transition within Mo's own d or f shells, which wasn't calculated. This hybrid's light, as it's calculated here, wasn't checked against measurement.", "Where Mo has a partly filled d or f shell, its levels are less sure, since its starting structures and spins come from semilocal functionals, and a hybrid too can misplace such a shell."]}, "run_times": ["HSE06 single point, with a search for lower states, in our DFT code (96 atoms): 147 s on 8 vCPUs (AMD EPYC).", "HSE06 relaxation, with a search for lower states, in our DFT code (96 atoms): 65 s on 8 vCPUs (AMD EPYC).", "HSE06 band edges of the host in our DFT code, 2 runs (8 atoms): 6 to 9 s each on 16 vCPUs (AMD EPYC).", "HSE06 relaxation of the host's own cell in our DFT code (8 atoms): 11 s on 8 vCPUs (AMD EPYC).", "HSE06 relaxation, with a search for lower states, in our DFT code, 10 runs (97 atoms): 13 to 30 s each on one H200.", "DD-RSH-CAM single point, with a search for lower states, in our DFT code (96 atoms): 237 s on 8 vCPUs (AMD EPYC).", "DD-RSH-CAM relaxation, with a search for lower states, in our DFT code (96 atoms): 75 s on 8 vCPUs (AMD EPYC).", "DD-RSH-CAM band edges of the host in our DFT code, 2 runs (8 atoms): 7 to 9 s each on 16 vCPUs (AMD EPYC).", "DD-RSH-CAM relaxation of the host's own cell in our DFT code (8 atoms): 19 s on 8 vCPUs (AMD EPYC).", "DD-RSH-CAM relaxation, with a search for lower states, in our DFT code, 10 runs (97 atoms): 21 to 45 s each on one H200.", "HSE06 single point, with a search for lower states, in our DFT code (97 atoms): 21 s on one H200.", "DD-RSH-CAM single point, with a search for lower states, in our DFT code (97 atoms): 22 s on one H200.", "HSE06 single point of a reference in our DFT code (1 atoms): 22 s on 8 vCPUs (AMD EPYC).", "r²SCAN single point, with a search for lower states, in our DFT code, 6 runs (96 to 97 atoms): 48 to 277 s each on 8 vCPUs (AMD EPYC, Intel Xeon).", "r²SCAN single point of a reference in our DFT code (1 atoms): 4 s on 8 vCPUs (AMD EPYC).", "G₀W₀ of the host in our DFT code (8 atoms): 8 s on 16 vCPUs (AMD EPYC).", "G₀W₀ of a doped supercell in our DFT code, 3 runs (97 atoms): 53 to 68 s each on 16 vCPUs (AMD EPYC, Intel Xeon)."]}